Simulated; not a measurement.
{"formula": "Ba5IrBr5", "space_group": "C2/m", "property": "magnetic ground state among collinear orders", "method": {"name": "r²SCAN+rVV10", "program": "dft", "known_error": "On insulators without a U in our tests, it told rightly whether a magnet has a net moment or is an antiferromagnet in 124 of 135, missed measured ordered moments by 0.4 μB on average, and gave an order to 9 of 22 that really have none. Its competing phases and elements may have used any of our builds. Put on one zero, their energies agreed within 0.13 meV per atom in nine of ten, but about one magnetic run in fifty ended in another state."}, "notes": ["The moments are spins alone, and a site's is that within a sphere whose radius is about 0.4 of its atom's shortest bond.", "A label such as Ba2 counts that element's sites, in the structure's order.", "The values with spin–orbit coupling rest on a further run, with no atom moved and the spins started along c. All the others leave it out."], "caution": "Some of these results are doubtful; see the notes after them.", "structure": {"cell": {"a": 15.113, "b": 6.557, "c": 9.282, "beta": 107.27}, "sites": [["Ba", "2a", 0, 0, 0], ["Ba", "4i", 0.3481, 0, 0.6883], ["Ba", "4i", 0.3629, 0, 0.1515], ["Ir", "2b", 0, 0.5, 0], ["Br", "2d", 0, 0.5, 0.5], ["Br", "4i", 0.177, 0, 0.844], ["Br", "4i", 0.1914, 0, 0.3331]], "relaxed_in": "r²SCAN+rVV10", "starting_structure": "a calculated one from the Alexandria database"}, "values": {"magnetic_order": "antiferromagnetic", "kind_of_order_is_decided_in_this_method": true, "net_moment_μB_per_formula_unit": 0.0, "site_moments_μB": {"Ba2": [0.07, -0.07], "Ba3": [0.06, -0.06], "Ir": [0.18, -0.18]}, "with_spin_orbit": {"sizes_of_spin_moments_μB": {"Ir": 0.16}}, "without_it_on_the_same_k_points": {"sizes_of_spin_moments_μB": {"Ir": 0.18}}, "list_of_orders": [{"order": "the ground state's order (spins opposed in all of the Ir–Ir pairs at 6.59 Å and none at 9.25 Å)", "energy_meV_per_magnetic_atom": -51}, {"order": "spins opposed in all of the Ir–Ir pairs at 6.59 Å and all at 9.25 Å", "energy_meV_per_magnetic_atom": -48}, {"order": "parallel spins (0.1 μB on Ir)", "energy_meV_per_magnetic_atom": 0}, {"order": "no moments", "energy_meV_per_magnetic_atom": 73}]}, "ground_state": {"method": "r²SCAN+rVV10", "program": "dft", "energy_above_hull_meV_per_atom": 37}, "notes_on_the_results": {"notes": ["By their coarse meshes of k-points, the list's energies can be several meV off.", "Spins are opposed in all of the Ir–Ir pairs at 6.56 Å and in half at 8.24 Å. The spins form alternating (110) layers, 6.0 Å apart.", "This is the lowest state found from seven collinear starts. The list's distances and energies, per Ir, are from rougher runs with fewer k-points, on the structure relaxed from parallel spins. With the two compared states relaxed and with the full k-points, this state lies 64 meV per Ir below parallel spins.", "In its magnetic order, a distortion shifts atoms by up to 0.01 Å, which is averaged out in the structure that is given.", "In r²SCAN+rVV10, a gap as narrow as this crystal's is often half the real one, or less."]}}